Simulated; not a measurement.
{"formula": "RhPdCu6", "space_group": "P4/mmm", "property": "relaxed structure and formation energy", "method": {"name": "r²SCAN", "program": "dft", "known_error": "On alloys and other crystals with few anions or none in our tests, it missed measured formation enthalpies by 0.05 eV per atom and volumes by 1.5% on average. Its competing phases and elements may have used any of our builds. Put on one zero, their energies agreed within 0.13 meV per atom in nine of ten, but about one magnetic run in fifty ended in another state."}, "notes": ["A learned potential took the relaxation's first steps, and DFT finished it. No distortion of lower symmetry was looked for, except any that an order of spins or orbitals brings, so the crystal may be unstable against one.", "The hull is built from a list of measured and predicted phases of these elements, in the same method. Most of those were relaxed by a learned potential and then loosely by DFT, which in a few left the potential's cell as it was.", "In our tests the cohesive energies of 22 transition metals missed by 0.4 eV per atom on average, and a compound carries its elements' errors in proportion.", "The states at the Fermi level are averaged over about 0.1 eV.", "A label such as Cu1 counts that element's sites, in the structure's order.", "The formation energy is relative to fcc Rh, fcc Pd (ferromagnetic in r²SCAN, unlike the real metal; the moments lower that metal by about 10 meV per Pd atom) and fcc Cu.", "Our list of phases has no other structure of this formula, so none was compared."], "structure": {"cell": {"a": 3.653, "c": 7.353}, "sites": [["Rh", "1a", 0, 0, 0], ["Pd", "1b", 0, 0, 0.5], ["Cu", "1c", 0.5, 0.5, 0], ["Cu", "1d", 0.5, 0.5, 0.5], ["Cu", "4i", 0, 0.5, 0.2481]], "relaxed_in": "r²SCAN", "before_relaxation": {"source": "a calculated one from the Alexandria database", "space_group": "P4/mmm", "cell": {"a": 3.707, "c": 7.433}, "sites": [["Rh", "1a", 0, 0, 0], ["Pd", "1b", 0, 0, 0.5], ["Cu", "1c", 0.5, 0.5, 0], ["Cu", "1d", 0.5, 0.5, 0.5], ["Cu", "4i", 0, 0.5, 0.248]]}}, "values": {"formation_energy_eV_per_atom": -0.025, "energy_above_hull_meV_per_atom": 26, "cohesive_energy_eV_per_atom": 4.14, "band_gap_eV": 0.0, "states_at_fermi_level_per_eV_per_atom": 0.61, "unenhanced_sommerfeld_coefficient_mJ_per_K2_per_mol_of_atoms": 1.43, "density_g_per_cm3": 9.99, "volume_Å3_per_atom": 12.27, "magnetic_order": "none", "dimensions_of_bonding": 3, "is_polar": false, "nearest_neighbours_Å": {"Cu–Cu": 2.58, "Pd–Cu": 2.58, "Rh–Cu": 2.58}, "neighbours": {"Rh": "12 Cu at 2.58 Å [cuboctahedron]", "Pd": "12 Cu (4 at 2.58 and 8 at 2.60 Å) [cuboctahedron]", "Cu1": "8 Cu at 2.58 Å and 4 Rh at 2.58 Å [cuboctahedron]", "Cu2": "4 Pd at 2.58 Å and 8 Cu at 2.60 Å [cuboctahedron]", "Cu3": "2 Rh at 2.58 Å, 8 Cu (6 at 2.58 and 2 at 2.60 Å) and 2 Pd at 2.60 Å [cuboctahedron]"}, "shortest_distances_of_other_pairs_Å": {"Rh–Rh": 3.65, "Pd–Pd": 3.65, "Rh–Pd": 3.68}, "lowest_mixture_of_other_formulas": [{"formula": "PdCu3", "space_group": "P4/mmm", "share_of_atoms": 0.5, "formation_energy_eV_per_atom": -0.102, "structure_is_from": "the Materials Project"}, {"formula": "Cu", "share_of_atoms": 0.375}, {"formula": "Rh", "share_of_atoms": 0.125}], "energy_above_that_mixture_meV_per_atom": 26}, "notes_on_the_results": {"notes": ["No lower state came from starting with parallel or opposed spins."]}, "run_times": {"relaxation_and_ground_state": ["The learned potential PET-MAD, first guess at the structure, which DFT may not use (8 atoms): 10 s on 4 vCPUs (AMD EPYC).", "r²SCAN single point, 11 runs: from 8 s (8 atoms, 384 k-points, light settings) to 30 s (16 atoms, 196 k-points, spin-polarised, light settings) on 4 vCPUs (AMD EPYC), summing to 3.1 min.", "r²SCAN single point (16 atoms, 192 k-points, spin-polarised, light settings): 14 s on 16 vCPUs (AMD EPYC).", "r²SCAN relaxation (8 atoms, 384 k-points, 5 steps): 16 s on 4 vCPUs (AMD EPYC).", "r²SCAN single point with band energies (8 atoms, 432 k-points, bands at 205 k-points): 19 s on 4 vCPUs (AMD EPYC).", "Together these used 19 vCPU-minutes."]}}